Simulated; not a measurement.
{"title": "Diffusion of Ga through ZrB₂, by Zr vacancies", "series": ["Ga in conducting borides, oxides and phosphides, on a metal's site", "Guests in ZrB₂, on the Zr site"], "method": "Plane-wave PAW DFT in our DFT code, in a neutral periodic cell of the ideal crystal, of fixed size, at 0 K, with no zero-point energy or spin–orbit coupling. The learned potential PET-OMat-S 1.0 proposed starting structures, and gives none of the values. r²SCAN relaxed them with quicker settings: a 2×2×2 k-mesh, a smearing of 0.2 eV, coarser grids, larger cores for a host's late metals, and plane waves that fade out around 390 eV. r²SCAN's energies are single points at those structures, on a 5×5×5 mesh (interpolated from a coarser one) with that cutoff at 390 eV and a search for lower electronic and magnetic states, and are extrapolated from a smearing of 0.1 eV to none. PBEsol, RPBE and optB86b-vdW gave single points on the coarse mesh, with spin only where r²SCAN has moments and with those structures stretched to each one's own lattice, and take r²SCAN's correction for the mesh.", "search": "The potential found 27 forms and tried 170 paths between them. r²SCAN then made 22 relaxations, screened the saddles that could matter by single points, and made 9 climbing-image elastic bands, from bent starts. No saddle's vibrations were calculated. The search allows one vacancy, within 5.8 Å of the guest, and at most one host atom on a wrong site, so it leaves out clusters of vacancies. This is diffusion through the perfect lattice, while in a real film grain boundaries are often much faster.", "definitions": "The migration barrier is the highest saddle of the lowest path found on which the guest can travel without end, over the defect's lowest form. The pair has to travel as a whole, so the vacancy must also get round the guest, or leave it and come back. A binding energy is positive where the two attract. The activation energies are the highest saddle over the lone guest on its site, with and without the cost of making the vacancy, and hold at low temperature while few guests are paired. But where a vacancy costs less than the binding energy, most guests on these sites are paired in equilibrium, so the one with equilibrium vacancies counts from the pair, and equals the migration barrier. Clusters aren't allowed for. A guest that prefers another sort of site has to pay that difference too. A removed host atom goes to a reservoir at either of two limits. Each is where the host meets that pure element (hexagonal close-packed Zr; α-rhombohedral B) or, if that comes first, where the other element's vacancies cost nothing. Each method has its own limits, which are named as in r²SCAN. These are outer bounds, which ignore antisites, the host's other compounds and any that the guest would form. A relaxation volume is by how much the defect would swell the crystal at a fixed shape (which the bulk modulus also assumes), and directions are on the conventional cell's three axes.", "known_errors": "Against measurements, the main method's activation energies with equilibrium vacancies, taken at a pure element's chemical potential or midway between the two and not at these records' narrower limits, were 51% off on average (2.25 eV, and at worst 101% too high, for Mo in MoSi₂) for 10 cases in TiC, ZrC, NbC, NiAl, MoSi₂, TiSi₂, CoSi₂ and TiN, and 9 were too high. That misses our mark for the values. The other functionals erred alike. The cell's size and the search's limits explain a part. The rest, which wasn't tested, is probably that real samples are off stoichiometry, and diffuse by clusters of defects or along boundaries. So diffusion in a real film may be many decades faster. The barrier wasn't checked apart from the other terms. In tests, a final mesh 1.6 times as dense moved 9 barriers by 0.01 eV on average (0.4% of their size, and 0.03 eV at most), and 21 vacancies' formation energies by 0.03 eV on average (1.4% of their size, and 0.13 eV at most). Cells of twice the size moved 14 barriers by 0.09 eV on average (3.0% of their size, and 0.39 eV at most), and 12 vacancies' formation energies by 0.07 eV on average (2.3% of their size, and 0.29 eV at most). VASP in our DFT code's place moved 7 barriers by 0.01 eV on average (0.3% of their size, and 0.02 eV at most), and 4 vacancies' formation energies by 0.01 eV on average (0.3% of their size, and 0.02 eV at most). The search can miss a lower path or form. Of 53 routes that a test searched again, twice as hard and with other potentials, 4 ended with a saddle or a resting form over 0.1 eV lower, and 2 with one that much higher, by up to 23% of the barrier. Binding energies are less sure in proportion. The denser mesh moved 7 of them by 0.03 eV on average (9% of their size, and 0.06 eV at most), and the larger cells moved 10 by 0.04 eV (10%, and 0.14 eV at most).", "host": {"name": "ZrB₂", "structure": "AlB₂ type", "space_group": "P6/mmm (191)", "r²SCAN lattice constants, Å": [3.168, 3.168, 3.551], "r²SCAN bulk modulus, GPa": 243, "supercell": "192 sites, at least 12.67 Å from their images", "formation energy, eV per atom": {"r²SCAN": -1.07, "PBEsol": -1.08, "RPBE": -1.0, "optB86b-vdW": -1.05}, "r²SCAN mean Bader charges, e": {"Zr": 1.65, "B": -0.83}, "r²SCAN chemical potentials, in eV from the pure elements'": {"Zr-rich": {"Zr": 0.0, "B": -1.6}, "B-rich": {"Zr": -3.2, "B": 0.0}}}, "values": {"migration barrier, eV": {"r²SCAN": 4.72, "PBEsol": 4.76, "RPBE": 4.53, "optB86b-vdW": 4.64}, "vacancy's formation energy, eV": {"against pure Zr": {"r²SCAN": 5.22, "PBEsol": 5.71, "RPBE": 5.01, "optB86b-vdW": 5.39}, "Zr-rich": {"r²SCAN": 5.22, "PBEsol": 5.71, "RPBE": 5.01, "optB86b-vdW": 5.39}, "B-rich": {"r²SCAN": 2.02, "PBEsol": 2.47, "RPBE": 2.02, "optB86b-vdW": 2.24}}, "activation energy with equilibrium vacancies, eV": {"Zr-rich": {"r²SCAN": 9.44, "PBEsol": 10.2, "RPBE": 9.2, "optB86b-vdW": 9.68}, "B-rich": {"r²SCAN": 6.24, "PBEsol": 6.95, "RPBE": 6.22, "optB86b-vdW": 6.53}}, "binding energy of the lowest pair, eV": {"r²SCAN": 0.51, "PBEsol": 0.27, "RPBE": 0.33, "optB86b-vdW": 0.35}, "activation energy at a fixed concentration of vacancies, eV": {"r²SCAN": 4.22, "PBEsol": 4.49, "RPBE": 4.2, "optB86b-vdW": 4.29}, "r²SCAN binding energy of a pair 5.49 Å apart, partly with the quicker settings, eV": -0.17, "the path's highest hop that moves the guest": {"in which": "an atom of Zr moves 3.13 Å and the guest moves 1.6 Å", "its top over the lowest pair, eV": {"r²SCAN": 4.72, "PBEsol": 4.76, "RPBE": 4.53, "optB86b-vdW": 4.64}}, "directions": "That barrier is for travel within the (0 0 1) plane or any equivalent. A vacancy that goes further than 5.8 Å from the guest wasn't tried, and might open more directions at that barrier.", "migration barrier in all three dimensions (an upper bound), eV": {"r²SCAN": 8.67, "PBEsol": 8.67, "RPBE": 8.18, "optB86b-vdW": 8.54}, "agreement": "r²SCAN, PBEsol, RPBE and optB86b-vdW put the migration barrier from 4.53 to 4.76 eV, a spread of 5% of r²SCAN's value."}, "rates": {"about": "Each is log₁₀ of a rate in s⁻¹, as ν exp(−E/kT) with that functional's energy. ν is 4.6 THz, the frequency in a sine-shaped well of the limiting hop's r²SCAN height, length and mass. That leaves out the entropy and the number of equivalent hops, which can add two or more decades, and an error of 0.1 eV is 0.75 decades at 400 °C.", "one pair's passages over the highest saddle": {"100 °C": {"r²SCAN": -51.1, "PBEsol": -51.7, "RPBE": -48.5, "optB86b-vdW": -50.0}, "400 °C": {"r²SCAN": -22.7, "PBEsol": -23.0, "RPBE": -21.2, "optB86b-vdW": -22.1}, "800 °C": {"r²SCAN": -9.5, "PBEsol": -9.7, "RPBE": -8.6, "optB86b-vdW": -9.1}}}, "the lowest form, in r²SCAN": {"form": "The guest lies off the sites, 1.57 Å from the nearest. Empty sites: Zr (1.6 Å from the guest), Zr (1.6 Å from the guest).", "guest's nearest atoms' distances, Å": {"B": [2.07, 2.07, 2.07, 2.07]}, "guest's Bader charge, e": 0.61, "guest's Bader volume, Å³": 13.2, "guest's moment, μB": 0.0, "relaxation volume, Å³": -2.1, "atoms around the guest (x y z from it, Å)": "B -0.80 -0.49 -1.84; B -0.80 -0.49 1.84; B 0.82 0.45 -1.84; B 0.82 0.45 1.84; Zr -2.34 -1.38 0.00; Zr 2.36 1.34 0.00; B 0.79 2.27 1.79; B 0.79 2.27 -1.79; B -2.36 0.46 -1.79; B -2.36 0.46 1.79; B -0.77 -2.30 1.79; B -0.77 -2.30 -1.79; B 2.38 -0.49 -1.79; B 2.38 -0.49 1.79"}, "the highest saddle, in r²SCAN": {"on a hop in which": "an atom of Zr moves 3.13 Å and the guest moves 1.6 Å", "guest's nearest atoms' distances, Å": {"B": [2.3, 2.3, 2.44, 2.44, 2.45, 2.45, 2.77, 2.77, 2.77, 2.77], "Zr": [2.66, 2.79, 2.79]}, "guest's Bader charge, e": 0.49, "guest's Bader volume, Å³": 12.0, "guest's moment, μB": 0.0, "relaxation volume, Å³": 0.3, "atoms around the guest (x y z from it, Å)": "B 1.20 -0.69 -1.83; B 1.20 -0.69 1.83; B -0.39 -1.58 -1.83; B 1.17 1.13 -1.83; B -0.39 -1.58 1.83; B 1.17 1.13 1.83; Zr -2.31 1.33 0.00; B -1.99 -0.61 -1.83; B -0.47 2.03 -1.83; B -1.99 -0.61 1.83; B -0.47 2.03 1.83; Zr 1.20 -2.52 0.00; Zr 2.78 0.23 0.00; Zr -1.96 -2.36 0.00; Zr 1.06 2.88 0.00; B -1.99 1.15 -2.15; B -1.99 1.15 2.15"}, "path": {"about": "Energies here are r²SCAN's with the quicker settings, over form A, which is the lowest with the final ones. These hops can be repeated without end, and each round advances the guest by 1.58 Å along [1 1 0] on average.", "forms": {"A": {"energy, eV": 0.0, "form": "The guest lies off the sites, 1.57 Å from the nearest. Empty sites: Zr (1.6 Å from the guest), Zr (1.6 Å from the guest)."}}, "hops": [{"from": "A", "to": "A", "in which": "an atom of Zr moves 3.13 Å and the guest moves 1.6 Å", "top, eV": 4.73}]}, "run_times": ["r²SCAN relaxation of the perfect supercell, in our DFT code (192 atoms): 78 s on 16 vCPUs (AMD EPYC).", "r²SCAN single points at the full cutoff, on the fine mesh with a search for lower electronic states, and on the coarse mesh, in our DFT code, 2 runs (191 to 192 atoms): 706 to 953 s each on 16 vCPUs (AMD EPYC, Intel Xeon).", "single points in PBEsol, RPBE, optB86b-vdW, in our DFT code, 2 runs (191 to 192 atoms): 275 to 293 s each on 8 vCPUs (AMD EPYC, Intel Xeon).", "relaxations of a reference crystal or molecule in each functional, in our DFT code, 8 runs (2 to 36 atoms): 6 to 217 s each on 8 vCPUs (AMD EPYC, Intel Xeon).", "a search for forms and paths with the learned potential PET-OMat-S 1.0, which only proposes structures (191 atoms): 4,580 s on 8 vCPUs (AMD EPYC).", "a stretch of the search for the lowest path, which is many r²SCAN relaxations and elastic bands, in our DFT code (191 atoms): 387 s on one H100.", "r²SCAN single points at the full cutoff, on the fine mesh with a search for lower electronic states, and on the coarse mesh, in our DFT code, 4 runs (191 to 192 atoms): 29 to 41 s each on one H100.", "single points in PBEsol, RPBE, optB86b-vdW, in our DFT code, 2 runs (191 to 192 atoms): 10 to 20 s each on one H100.", "a search for single sites' forms with the learned potential PET-OMat-S 1.0, which only proposes structures, 2 runs (191 to 192 atoms): 140 to 496 s each on 4 vCPUs (AMD EPYC, Intel Xeon).", "r²SCAN relaxations of one site, in our DFT code, 2 runs (191 to 192 atoms): 77 to 133 s each on 8 vCPUs (AMD EPYC, AMD EPYC 9755)."]}